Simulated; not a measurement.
{"formula": "CsPbBr3", "space_group": "Pnma", "property": "the electronic and static permittivities, Born charges and optical vibrations at Γ", "method": {"name": "the dielectric response, starting from the crystal as relaxed in PBE+D3", "program": "our DFT code", "run_in": "PBE+D3", "as_run": ["Our DFT code calculated the response to a field and the vibrations at Γ by perturbation theory in PBE+D3, for the relaxed crystal."], "by_quantity": ["birefringence: PBE+D3, of the electrons alone, at long wavelengths; in size", "refractive index: PBE+D3, of the electrons alone, at long wavelengths"], "in_general": "Perturbation theory gives the electronic permittivity and, except in most magnets, the Born charges. Where it can't take the ground state's functional, another stands in. Harmonic vibrations give the ions' part. Against measurements, r²SCAN's electronic permittivity was typically 5% off (HSE06's 2%), at worst 31% high or 66% low, and the top frequency 3%. Across 120 crystals, r²SCAN's static permittivity was typically 4% off below 20, and 21% above. Our DFT code gives the electrons' response and force constants. A repeat uses VASP. Our own scripts take slopes where runs give only forces or Berry phases, impose symmetry and sum rules, find the modes, and apply Gonze and Lee's formulas."}, "notes": ["Our DFT code calculated the response to a field and the vibrations at Γ by perturbation theory in PBE+D3, for the relaxed crystal."], "structure": {"cell": {"a": 8.411, "b": 11.758, "c": 8.084}, "sites": [["Cs", "4c", 0.0631, 0.25, 0.4822], ["Pb", "4a", 0, 0, 0], ["Br", "4c", 0.491, 0.25, 0.5746], ["Br", "8d", 0.2002, 0.5383, 0.6963]], "relaxed_in": "PBE+D3", "starting_structure": "a measured one from the Crystallography Open Database"}, "values": {"electronic_permittivity": 4.36, "static_permittivity": 18.5, "refractive_index": 2.087, "birefringence": 0.044, "lowest_optical_vibration_at_Γ_in_cm⁻¹": 21, "highest_vibration_at_Γ_without_the_longitudinal_shift_in_cm⁻¹": 151, "highest_vibration_at_Γ_with_the_longitudinal_shift_in_cm⁻¹": 151}, "notes_on_the_results": {"notes": ["Electronic permittivity ε∞, with the ions held: 4.37 along a, 4.44 along b and 4.26 along c, with a mean of 4.36. Well below the gap and above the vibrations, the mean gives a refractive index of 2.087, and the birefringence is 0.044.", "Born charges in e, as means over directions: Cs +1.30, Pb +3.97, Br1 −1.77 (principal values −3.78, −0.83 and −0.71), Br2 −1.74 (principal values −3.64, −0.81 and −0.78).", "Static permittivity, with the ions free and the cell held: 19.2 along a, 18.8 along b and 17.5 along c, with a mean of 18.5. Of the 14.2 that the ions add to the mean, 2.76 comes from the vibration at 78 cm⁻¹ (kinetic energy 82% Br and 18% Pb), 2.40 from that at 80 cm⁻¹ (81% Br and 18% Pb) and 1.75 from that at 78 cm⁻¹ (81% Br and 15% Pb). The lowest vibration that adds 0.1 or more is at 25 cm⁻¹ (65% Pb and 35% Br), and adds 0.27. The polar vibrations' mean frequency, weighted by what each adds and taken over inverse squares, is 57 cm⁻¹.", "Optical vibrations at Γ, without the longitudinal shift, run from 21 to 151 cm⁻¹, and number 57. The lowest one's kinetic energy is 42% Pb, 41% Br and 16% Cs, and the highest one's 100% Br. With the field that a long polar wave brings, the polar vibrations reach 148 cm⁻¹ at most, so the highest frequency is still the 151 of one that isn't polar."]}, "run_times": {"this_calculation": ["Our DFT code, PBE+D3 DFPT Γ-point phonons, permittivity and Born charges with their ground state (20 atoms, 24 k-points, 800-point k-mesh for the field's response in a reduced basis): 14 min on 16 vCPUs (AMD EPYC)."]}}